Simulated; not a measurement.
{"formula": "Sc4MgCu", "space_group": "P4/mmm", "property": "electric field gradients and quadrupole couplings", "method": {"name": "r²SCAN", "program": "dft", "known_error": "In our tests on 74 crystals, none a known magnet or with a U, 83 quadrupole couplings lay typically 10% from the measured ones, but small ones can be far off, and in four salts with nearly degenerate d orbitals Fe's Mössbauer splittings were mostly 1.6 to 3 times too large."}, "notes": ["The gradients are for atoms at rest. Vzz is the tensor's principal value of largest size. A coupling is the size of eQVzz/h, for the isotope's tabulated quadrupole moment Q (Stone, IAEA, INDC(NDS)-0833, 2021). A site's number counts its element's sites in the structure's order.", "The gradients are those of the magnetic state, whose order, uneven filling of the orbitals or slight distortion can give a site a gradient or an asymmetry that the structure's symmetry forbids. Where it makes a site's atoms differ, the largest is given. An NQR line leaves out the hyperfine field of that order, which would split it.", "The remaining notes are on the crystal's structure and ground state.", "r²SCAN can give a metal moments that are too large, or that the real one lacks, and can choose the wrong order."], "caution": "Some of these results are doubtful; see the notes after them.", "values": {"sites": {"Sc1": {"Vzz_1e21_V_per_m2": 0.04}, "Sc2": {"Vzz_1e21_V_per_m2": 0.71, "asymmetry": 0.0, "isotope": "45Sc", "quadrupole_coupling_size_MHz": 3.76, "highest_NQR_line_MHz": 0.805}, "Mg": {"Vzz_1e21_V_per_m2": -0.47, "asymmetry": 0.0, "isotope": "25Mg", "quadrupole_coupling_size_MHz": 2.24, "highest_NQR_line_MHz": 0.673}, "Cu": {"Vzz_1e21_V_per_m2": -0.42, "asymmetry": 0.0, "Vzz_axis": "along c", "isotope": "63Cu", "quadrupole_coupling_size_MHz": 2.21, "highest_NQR_line_MHz": 1.11}}}, "structure": {"cell": {"a": 3.281, "c": 12.186}, "sites": [["Sc", "2g", 0, 0, 0.3685], ["Sc", "2h", 0.5, 0.5, 0.1824], ["Mg", "1a", 0, 0, 0], ["Cu", "1d", 0.5, 0.5, 0.5]], "relaxed_in": "r²SCAN", "starting_structure": "a calculated one from the Alexandria database"}, "ground_state": {"method": "r²SCAN", "program": "dft", "energy_above_hull_meV_per_atom": 37, "magnetic_order": "ferromagnetic", "kind_of_order_is_decided_in_this_method": false}, "notes_on_the_results": {"notes": ["By Löwdin's projections, Cu's d orbitals hold 9.70 electrons, and dxy + dx²−y² − (dxz + dyz)/2 − dz² is 0.00, with z along the axis of Vzz. These counts move charge from anions to cations, so they compare only between sites with like neighbours, and to about 0.03 electron. A positive imbalance makes Vzz more positive, but uneven p orbitals, which aren't counted, often outweigh it.", "At Sc1, Sc2 and Mg, a coarser mesh of k-points may change the gradient by up to a quarter, or by 0.04 × 10²¹ V/m² where it is small.", "At Sc1 the asymmetry comes out as 0.00, and 45Sc's coupling and highest NQR line as 0.19 and 0.041 MHz. Only Vzz is given as a value, and it shows only that the gradient is near zero, since in a metal so small a one may be mostly the k-mesh's noise.", "The remaining notes are on the crystal's structure and ground state.", "The magnetic order is undecided, since the lowest states are too close to rank with confidence."]}, "run_times": {"this_property": ["r²SCAN single point with electric field gradients, 2 runs (6 atoms, spin-polarised): 25 s (3,240 k-points) and 40 s (1,452 k-points) on 16 vCPUs.", "r²SCAN single point (6 atoms, 676 k-points, spin-polarised): 64 s on 4 vCPUs (Intel Xeon).", "Together these used 22 vCPU-minutes."]}}